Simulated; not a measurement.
{"formula": "Ca2InCl5", "space_group": "Cmcm", "property": "band gap", "method": {"name": "HSE06, without phonons or spin–orbit coupling, but for the values that name the coupling", "program": "dft"}, "notes": ["HSE06's band edges were sought on its k-mesh, at points where the ground state's bands lie at or near their edges, and where its own levels pointed to a narrower gap. So a place that symmetry doesn't fix is usually taken from those bands, and is only rough.", "Coordinates of k are in the reciprocal axes of the conventional cell."], "values": {"band_gap_eV": 4.39, "gap_type": "indirect", "valence_top_at": "near k = (0.51, 0, 0)", "conduction_bottom_at": "Γ", "least_direct_gap_eV": 4.83, "least_direct_gap_at": "near k = (0.56, 0, 0)", "band_gap_with_spin_orbit_eV": 4.36}, "structure": {"cell": {"a": 5.421, "b": 12.534, "c": 13.43}, "sites": [["Ca", "8f", 0, 0.1468, 0.0609], ["In", "4c", 0, 0.4593, 0.25], ["Cl", "4c", 0, 0.2271, 0.25], ["Cl", "8f", 0, 0.0566, 0.623], ["Cl", "8f", 0, 0.3412, 0.5354]], "relaxed_in": "r²SCAN+rVV10", "starting_structure": "a calculated one from the Alexandria database"}, "ground_state": {"method": "r²SCAN+rVV10", "program": "dft", "energy_above_hull_meV_per_atom": 34, "band_gap_eV": 3.83, "magnetic_order": "none"}, "notes_on_the_results": {"notes": ["The gap with spin–orbit coupling is HSE06's, less the 0.03 eV that the coupling takes from the gap in r²SCAN on this structure."], "on_the_method": {"known_error": "In our tests on ten ionic halides to which it gave 4 to 6 eV, HSE06 was 1.1 to 2.6 eV narrower than the measured band gap."}}, "run_times": {"this_property": ["HSE06 single point with band energies (16 atoms, 12 k-points, bands at 6 k-points): 16 s on 16 vCPUs (Intel Xeon).", "r²SCAN single point, 2 runs (16 atoms): 13 s (24 k-points) and 22 s (80 k-points) on 4 vCPUs (Intel Xeon).", "r²SCAN single point with band energies, 2 runs (16 atoms, 24 k-points): 13 s (bands at 40 k-points) and 17 s (bands at 55 k-points) on 16 vCPUs (Intel Xeon).", "r²SCAN+SOC single point with band energies (16 atoms, 24 k-points, with a search for the band edges over many further k-points): 32 s on 16 vCPUs (Intel Xeon).", "Together these used 23 vCPU-minutes.", "Of these, the runs added for a study of the band edges with spin–orbit coupling (methods run: r²SCAN, r²SCAN+SOC) used 19 vCPU-minutes.", "A calculation may also rest on runs that weren't added for it."]}}